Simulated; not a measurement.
{"material": "amorphous SiO₂/largely crystalline HfO₂ with an oxide layer of 75% V and 25% Zr", "family": "dipole layers between amorphous silica and largely crystalline hafnia", "design": {"dopant": "Zr", "codopant": "V", "share": 75}, "added_cations_1e14_per_cm2": {"V": 5.44, "Zr": 1.81}, "method": "Learned potentials made this structure. NEP89 quenched the two films, and PET-MAD relaxed them, and then, with every mass set to 25 u, melted the middle of the stack at 5000 K, held it at 3200 K for 4.5 ps, cooled it to 1400 K in 9 ps and then to 100 K, and relaxed it. r²SCAN at 500 eV (PAW, Γ point, dipole correction) then relaxed it for up to 12 steps, towards 0.12 eV/Å. Atoms tagged 0 stayed where the potentials put them, and those tagged 2 moved as one body. The undoped stacks' and crystalline oxides' values were calculated beforehand in the DFT code, with the same PAW files. A threshold shift is the vacuum step of a blank, which is the same stack with a layer of HfO₂, less this stack's.", "check_against_measurements": "This method missed its check: for six elements, differences between mean shifts were 0.32 V off, where 0.25 was allowed and predicting no change gives 0.44. That supports a large change's direction, and not its size. The other quantities are unchecked. No measured shift was compared for V. No measured shift was compared for Zr.", "limits": "There is no silicon channel, gate metal or fixed charge, and the layer was put at the interface by hand. The potentials have no explicit long-range electrostatics. PET-MAD's energies favour large dipoles more than r²SCAN's do, so it probably exaggerates differences between layers. The slab's free faces can set its gap. The melt's height is fixed by an assumed volume for each oxide, which the added thickness mostly repeats.", "note": "This is one small glass. Its step scatters from glass to glass by 0.6 to 1.2 V, depending on the layer, so only the mean of many is a prediction. A state's shares are as the DFT code divides it among the atoms, and another division would give other shares.", "zero_of_the_shifts": "The blank only adds HfO₂ to HfO₂, which should shift nothing, yet its vacuum step lies 0.26 ± 0.05 V from that of the stack with no layer, for an unknown cause. So the zero of these shifts is unsure by about that much, and those from the blank were mostly more negative than the measured ones. This layer's mean shift is negative from the blank and positive from the stack with no layer, so the calculation doesn't show which way it moves a threshold.", "threshold_shift_of_all_cells_V": {"mean": -0.141, "standard_error": 0.065, "cells": 125, "mean_from_the_stack_with_no_layer": 0.126}, "r2SCAN": {"vacuum_step_hafnia_less_silica_eV": -1.028, "slab_gap_eV": 2.23, "highest_filled_state_shares": {"O": 0.95, "Si": 0.01, "Hf": 0.03, "V": 0.01, "Zr": 0.0}, "lowest_empty_state_shares": {"O": 0.28, "Si": 0.02, "Hf": 0.0, "V": 0.7, "Zr": 0.0}, "threshold_shift_V": -0.878, "largest_force_left_eV_per_angstrom": 0.082, "dopants": {"V": {"effective_coordination_number": 3.83, "oxygen_bond_angstrom": 1.702, "share_of_its_oxygens_on_Si": 0.48, "share_of_its_oxygens_on_Hf": 0.22}, "Zr": {"effective_coordination_number": 5.58, "oxygen_bond_angstrom": 2.119, "share_of_its_oxygens_on_Si": 0.36, "share_of_its_oxygens_on_Hf": 0.18}}, "Si_O_Si_bridges": 39, "oxygens_on_one_Si": 18, "O_O_bonds": 0}, "structure_from_the_learned_potentials": {"cell_angstrom": [10.5, 10.5, 30.0], "elements": "O O O O O Si O Si O O O O Si O Si O Si O Si O O O O Si O Si Si Si O Si O O O Si O Si Si O Si Si O O Si O O Si O Si O O O O O O O Si Si O O O O Si O O O O O O Si O O Si O Hf O O O O Hf Hf O O Hf O O Hf O O Hf O Hf O O O O O Hf O Hf O O O O O O O Hf O O O Hf Hf Hf O O Hf O Hf Hf O O O Hf Hf Hf O O O O O O Hf Hf Hf O O Hf O O O O O O Hf O V O O Zr O O O O V V O V O O V O O O O O Zr O V O O O", "tags": "000101110101011001100000000101101110000000101101110011000101111110111101122221211211221121212222121122221221211221121212221111222112111211111212111111111111111111111111111", "positions_angstrom": [[1.98, 3.914, 7.995], [7.871, 2.614, 8.113], [5.545, 5.747, 6.617], [5.293, 8.193, 10.497], [4.013, 0.08, 6.036], [2.499, 1.476, 12.382], [3.337, 4.708, 10.534], [2.1, 5.649, 10.91], [9.98, 6.447, 5.235], [10.092, 4.08, 12.691], [4.756, 4.007, 8.384], [4.729, 1.007, 9.977], [0.583, 4.335, 8.724], [7.217, 9.691, 9.651], [6.089, 6.977, 13.66], [0.914, 9.46, 8.974], [7.845, 2.907, 6.498], [2.085, 2.912, 13.101], [3.173, 0.665, 9.821], [8.814, 4.104, 5.976], [8.344, 1.584, 5.662], [6.611, 7.559, 8.294], [1.002, 4.284, 5.581], [5.262, 9.753, 6.653], [1.362, 9.98, 6.46], [8.335, 0.04, 6.184], [10.143, 5.045, 6.075], [6.459, 3.31, 17.602], [5.351, 8.254, 6.029], [5.695, 6.881, 11.342], [7.284, 3.519, 16.219], [2.798, 0.661, 8.288], [0.643, 8.788, 11.691], [7.873, 0.062, 10.831], [4.152, 1.39, 12.51], [9.176, 7.733, 5.873], [5.084, 4.227, 6.815], [10.095, 8.07, 7.17], [2.203, 3.553, 6.407], [0.196, 9.522, 7.525], [6.27, 3.27, 6.247], [4.989, 9.603, 8.24], [5.29, 1.656, 11.352], [9.394, 0.018, 7.44], [8.888, 0.983, 9.965], [4.819, 4.358, 9.985], [2.123, 1.965, 6.102], [1.91, 6.274, 14.08], [2.981, 9.713, 10.579], [5.718, 5.664, 10.286], [6.756, 10.362, 6.524], [8.835, 9.25, 5.256], [3.273, 6.414, 14.962], [4.746, 7.096, 17.246], [10.26, 2.956, 8.897], [2.582, 0.539, 6.689], [6.294, 7.138, 6.746], [1.927, 7.911, 16.973], [7.734, 7.048, 6.065], [4.73, 6.839, 12.688], [8.433, 3.356, 10.744], [8.855, 3.028, 12.283], [9.575, 1.62, 12.57], [1.977, 5.919, 12.494], [2.268, 1.651, 10.751], [10.331, 5.324, 7.678], [5.421, 3.221, 10.962], [0.802, 5.006, 10.179], [8.826, 2.478, 9.42], [5.557, 1.99, 17.538], [3.7, 4.014, 5.998], [6.013, 8.774, 9.188], [1.864, 10.146, 20.87], [1.824, 7.384, 23.238], [5.321, 0.701, 24.765], [0.073, 1.014, 22.939], [5.32, 3.508, 24.703], [8.899, 5.172, 14.829], [8.824, 2.134, 23.232], [5.097, 1.011, 19.233], [8.795, 10.328, 20.934], [1.821, 0.701, 24.76], [3.588, 3.629, 20.67], [7.514, 2.928, 18.866], [5.325, 8.761, 24.711], [5.325, 7.385, 23.242], [5.239, 10.121, 20.841], [1.71, 7.619, 21.12], [3.574, 10.05, 24.337], [3.559, 7.281, 19.433], [0.075, 10.052, 24.335], [3.514, 10.278, 18.968], [3.573, 1.015, 22.945], [8.824, 5.949, 24.762], [5.319, 5.947, 24.765], [7.078, 8.793, 22.76], [1.798, 1.057, 19.352], [0.073, 6.267, 22.943], [8.862, 1.222, 19.354], [5.451, 7.627, 21.072], [1.822, 5.948, 24.758], [3.573, 6.268, 22.942], [1.82, 3.508, 24.698], [7.073, 6.269, 22.95], [3.444, 2.364, 19.174], [3.567, 3.538, 22.748], [0.071, 4.797, 24.327], [5.767, 4.688, 18.071], [0.073, 8.788, 22.757], [7.51, 5.54, 19.914], [0.222, 3.74, 20.644], [3.569, 4.798, 24.329], [5.322, 2.134, 23.236], [8.794, 2.697, 21.041], [2.034, 4.871, 20.503], [7.075, 10.051, 24.341], [5.401, 2.354, 20.948], [1.822, 2.133, 23.229], [7.05, 9.149, 20.615], [1.827, 8.759, 24.706], [8.822, 3.51, 24.701], [0.068, 3.539, 22.744], [1.632, 6.512, 19.344], [5.524, 6.447, 19.192], [0.029, 9.147, 20.688], [0.019, 0.004, 19.156], [7.071, 3.542, 22.75], [7.074, 1.019, 22.951], [8.825, 8.76, 24.714], [2.556, 5.509, 17.709], [7.628, 3.372, 13.294], [7.072, 4.799, 24.334], [6.949, 3.822, 20.631], [3.577, 8.93, 20.626], [8.842, 7.759, 21.008], [8.828, 0.702, 24.762], [8.864, 6.794, 19.04], [1.813, 2.365, 21.142], [5.11, 4.918, 20.609], [10.258, 5.408, 19.652], [6.243, 5.613, 14.525], [3.582, 8.792, 22.755], [1.503, 1.207, 17.236], [8.825, 7.387, 23.243], [7.044, 0.241, 19.182], [0.696, 3.547, 13.902], [6.313, 8.292, 14.557], [1.272, 4.884, 14.755], [10.384, 8.042, 16.097], [7.034, 7.868, 18.972], [1.535, 0.39, 13.033], [0.139, 7.915, 19.066], [0.075, 2.491, 15.079], [7.52, 4.417, 14.736], [1.604, 8.701, 10.394], [9.174, 8.376, 14.26], [7.854, 9.17, 15.016], [8.18, 0.19, 14.421], [7.044, 6.966, 12.28], [3.192, 6.75, 16.726], [0.162, 2.49, 19.188], [9.466, 6.658, 17.131], [0.205, 10.15, 15.436], [2.262, 7.104, 10.174], [8.686, 9.667, 11.853], [10.032, 10.234, 13.21], [6.735, 0.981, 11.603], [0.13, 1.145, 16.309], [8.438, 9.038, 16.578], [0.927, 7.452, 14.455], [9.254, 1.242, 17.232]]}, "structure_after_r2SCAN": {"cell_angstrom": [10.5, 10.5, 30.0], "elements": "O O O O O Si O Si O O O O Si O Si O Si O Si O O O O Si O Si Si Si O Si O O O Si O Si Si O Si Si O O Si O O Si O Si O O O O O O O Si Si O O O O Si O O O O O O Si O O Si O Hf O O O O Hf Hf O O Hf O O Hf O O Hf O Hf O O O O O Hf O Hf O O O O O O O Hf O O O Hf Hf Hf O O Hf O Hf Hf O O O Hf Hf Hf O O O O O O Hf Hf Hf O O Hf O O O O O O Hf O V O O Zr O O O O V V O V O O V O O O O O Zr O V O O O", "tags": "000101110101011001100000000101101110000000101101110011000101111110111101122221211211221121212222121122221221211221121212221111222112111211111212111111111111111111111111111", "positions_angstrom": [[1.98, 3.914, 7.995], [7.871, 2.614, 8.113], [5.545, 5.747, 6.617], [5.254, 8.185, 10.462], [4.013, 0.08, 6.036], [2.588, 1.536, 12.359], [3.362, 4.712, 10.542], [2.124, 5.653, 10.913], [9.98, 6.447, 5.235], [10.207, 4.118, 12.597], [4.756, 4.007, 8.384], [4.781, 1.003, 9.954], [0.583, 4.335, 8.724], [7.23, 9.654, 9.694], [6.21, 7.113, 13.603], [0.914, 9.46, 8.974], [7.845, 2.907, 6.498], [2.218, 2.998, 13.04], [3.219, 0.687, 9.806], [8.814, 4.104, 5.976], [8.344, 1.584, 5.662], [6.611, 7.559, 8.294], [1.002, 4.284, 5.581], [5.262, 9.753, 6.653], [1.362, 9.98, 6.46], [8.335, 0.04, 6.184], [10.143, 5.045, 6.075], [6.677, 3.642, 17.52], [5.351, 8.254, 6.029], [5.722, 6.908, 11.32], [7.572, 3.786, 16.171], [2.798, 0.661, 8.288], [0.718, 8.827, 11.714], [7.912, 0.062, 10.833], [4.226, 1.393, 12.494], [9.176, 7.733, 5.873], [5.084, 4.227, 6.815], [10.095, 8.07, 7.17], [2.203, 3.553, 6.407], [0.196, 9.522, 7.525], [6.27, 3.27, 6.247], [4.989, 9.603, 8.24], [5.348, 1.658, 11.328], [9.394, 0.018, 7.44], [8.883, 0.988, 9.932], [4.837, 4.364, 9.982], [2.123, 1.965, 6.102], [2.027, 6.298, 14.094], [2.997, 9.744, 10.566], [5.737, 5.666, 10.297], [6.756, 10.362, 6.524], [8.835, 9.25, 5.256], [3.411, 6.375, 14.956], [4.953, 7.334, 17.111], [10.26, 2.956, 8.897], [2.582, 0.539, 6.689], [6.294, 7.138, 6.746], [2.03, 7.782, 17.074], [7.734, 7.048, 6.065], [4.813, 6.929, 12.702], [8.44, 3.392, 10.714], [8.932, 3.09, 12.237], [9.62, 1.669, 12.477], [2.034, 5.911, 12.506], [2.352, 1.708, 10.729], [10.331, 5.324, 7.678], [5.46, 3.22, 10.934], [0.829, 5.017, 10.17], [8.826, 2.487, 9.411], [5.721, 2.367, 17.434], [3.7, 4.014, 5.998], [6.017, 8.776, 9.185], [2.045, 10.521, 20.768], [1.998, 7.778, 23.12], [5.496, 1.095, 24.648], [0.248, 1.409, 22.821], [5.495, 3.902, 24.585], [9.09, 5.392, 14.638], [8.999, 2.528, 23.115], [5.274, 1.38, 19.132], [8.976, 10.688, 20.833], [1.996, 1.096, 24.643], [3.744, 4.021, 20.544], [7.706, 3.248, 18.785], [5.5, 9.155, 24.594], [5.499, 7.779, 23.124], [5.415, 10.499, 20.737], [1.852, 7.991, 20.947], [3.749, 10.444, 24.219], [3.755, 7.66, 19.319], [0.25, 10.446, 24.217], [3.695, 10.642, 18.858], [3.748, 1.41, 22.827], [8.998, 6.343, 24.645], [5.493, 6.342, 24.647], [7.252, 9.187, 22.642], [1.979, 1.434, 19.263], [0.248, 6.662, 22.825], [9.043, 1.577, 19.277], [5.625, 8.007, 20.966], [1.996, 6.342, 24.641], [3.748, 6.662, 22.825], [1.994, 3.902, 24.58], [7.247, 6.663, 22.832], [3.621, 2.724, 19.068], [3.741, 3.932, 22.63], [0.245, 5.191, 24.21], [6.038, 5.042, 17.984], [0.248, 9.182, 22.639], [7.696, 5.892, 19.884], [0.398, 4.119, 20.526], [3.744, 5.192, 24.211], [5.497, 2.528, 23.118], [8.977, 3.061, 20.941], [2.2, 5.254, 20.394], [7.249, 10.445, 24.223], [5.564, 2.727, 20.838], [1.997, 2.527, 23.112], [7.223, 9.515, 20.504], [2.001, 9.153, 24.589], [8.997, 3.904, 24.584], [0.243, 3.933, 22.627], [1.811, 6.894, 19.188], [5.698, 6.797, 19.116], [0.207, 9.497, 20.555], [0.21, 0.37, 19.064], [7.246, 3.936, 22.632], [7.248, 1.413, 22.834], [9.0, 9.154, 24.597], [3.016, 5.57, 17.813], [7.749, 3.49, 13.274], [7.246, 5.193, 24.216], [7.117, 4.166, 20.536], [3.758, 9.312, 20.506], [9.026, 8.123, 20.895], [9.003, 1.096, 24.644], [9.015, 7.12, 18.961], [1.985, 2.75, 21.022], [5.282, 5.284, 20.502], [10.458, 5.796, 19.552], [6.41, 5.778, 14.501], [3.757, 9.186, 22.638], [1.667, 1.518, 17.133], [8.999, 7.782, 23.125], [7.224, 0.587, 19.078], [0.819, 3.635, 13.819], [6.462, 8.447, 14.461], [1.354, 4.926, 14.774], [10.558, 8.15, 16.113], [7.195, 8.207, 18.879], [1.611, 0.466, 13.008], [0.255, 8.296, 18.87], [0.173, 2.514, 14.899], [7.717, 4.616, 14.654], [1.634, 8.716, 10.392], [9.337, 8.481, 14.253], [8.009, 9.272, 14.996], [8.351, 0.303, 14.42], [7.11, 7.05, 12.193], [3.442, 6.765, 16.708], [0.331, 2.864, 19.07], [9.593, 6.77, 17.055], [0.388, 10.244, 15.485], [2.288, 7.117, 10.188], [8.768, 9.702, 11.851], [10.12, 10.321, 13.18], [6.78, 0.98, 11.606], [0.282, 1.291, 16.256], [8.565, 9.153, 16.562], [1.115, 7.525, 14.482], [9.402, 1.476, 17.154]]}, "run_times": ["melt and quench of 2 cells with the learned potential PET-MAD, 64 runs (171 atoms): 2,370 to 6,006 s each on 4 vCPUs (AMD EPYC, Intel Xeon).", "r²SCAN relaxation, 128 runs (171 atoms): 114 to 1,258 s each on 16 vCPUs (AMD EPYC, Intel Xeon).", "HSE06 single point, 3 runs (171 atoms): 1,173 to 1,382 s each on 16 vCPUs (Intel Xeon)."]}